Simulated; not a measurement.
{"formula": "RbNaTlF3", "space_group": "P2_1/m", "property": "orbital make-up of the electronic states", "method": {"name": "r²SCAN, with Löwdin's projections of the states", "program": "our DFT code", "known_error": "In our tests on 61 crystals, our DFT code and VASP agreed within 0.05 eV on a centre and 1 point on a share nine times in ten, but another choice of orbitals often changes a share by 10 to 60% of itself, and typically moves a centre by 0.1 eV, or by 0.3 for an early metal's d and 0.7 for a metal's p."}, "notes": ["Our DFT code projects the states on free atoms' orbitals, made orthogonal by Löwdin's method, and our own script averages over energy, so counts and shares are approximate.", "A shell's centre is the mean energy of the middle 80% of its filled states, over all its element's atoms, and its marks are the means around their 10% and 90% points. Its count includes its share of the bonds, so a formally empty shell has one too.", "What a shell has below the lowest energy that is counted, as in the 2s bands of N, O and F, is left out, so its count can be short.", "Energies are from the valence-band top, and states are counted down to −12 eV, or −17 for Rb 4p and Tl 6s. A shell may have gaps between its marks, so its centre is a mean and needn't be a level. Weight in a distant band can pull a mark far out, and the centre too.", "The shares of the highest filled and the lowest empty state are means over any states that are degenerate with them. Those within 0.3 eV can differ, since a flatter band nearby can outweigh that state.", "The rest of the states lies in shells that aren't named, such as most elements' outer s, or in no orbital, as between the atoms. Most metals' empty p shells aren't projected on, so their neighbours' counts and shares take in part of that weight.", "These states are calculated without spin–orbit coupling, which would split Rb 4p and Tl 6p.", "The remaining notes are on the crystal's structure and ground state.", "Without spin–orbit coupling, the gap in r²SCAN of a halide of Tl or Pb is typically about 10% too narrow.", "With spin–orbit coupling a gap in r²SCAN is usually too narrow, so it needn't be nearer the real one than the gap without."], "structure": {"cell": {"a": 7.231, "b": 3.493, "c": 9.989, "beta": 106.72}, "sites": [["Rb", "2e", 0.1814, 0.25, 0.1779], ["Na", "2e", 0.6685, 0.25, 0.0933], ["Tl", "2e", 0.317, 0.25, 0.592], ["F", "2e", 0.1282, 0.25, 0.8902], ["F", "2e", 0.5224, 0.25, 0.8598], ["F", "2e", 0.6525, 0.25, 0.5876]], "relaxed_in": "r²SCAN", "starting_structure": "a calculated one from the Alexandria database"}, "values": {"filled_shells": {"Rb 4p": {"electrons_per_atom": 6.0, "centre_eV": -8.16, "lower_mark_eV": -8.5, "upper_mark_eV": -7.8}, "Tl 6s": {"electrons_per_atom": 1.7, "centre_eV": -2.73, "lower_mark_eV": -4.9, "upper_mark_eV": -0.1}, "Tl 6p": {"electrons_per_atom": 0.6, "centre_eV": -2.28, "lower_mark_eV": -4.9, "upper_mark_eV": -0.4}, "F 2p": {"electrons_per_atom": 5.8, "centre_eV": -1.72, "lower_mark_eV": -3.2, "upper_mark_eV": -0.9}}, "shares_within_0.3_eV_of_the_valence_band_top_percent": {"Tl 6s": 48, "F 2p": 43, "Tl 6p": 8, "the rest": 1}, "shares_within_0.3_eV_of_the_conduction_band_bottom_percent": {"Tl 6p": 83, "F 2p": 9, "Tl 6s": 2, "the rest": 6}, "shares_of_the_highest_filled_state_percent": {"Tl 6s": 54, "F 2p": 40, "Tl 6p": 6, "the rest": 1}, "shares_of_the_lowest_empty_state_percent": {"Tl 6p": 85, "F 2p": 9, "the rest": 6}}, "ground_state": {"method": "r²SCAN", "program": "our DFT code", "energy_above_hull_meV_per_atom": 59, "magnetic_order": "none"}, "notes_on_the_results": {"notes": ["The highest energy at which Rb 4p holds most of the states is −7.59 eV, and the next band begins 2.40 eV above that."]}, "run_times": {"this_property": ["Our DFT code, r²SCAN single point with density of states (12 atoms, 84 k-points, 768-point k-mesh for the density of states): 11 s on 16 vCPUs (AMD EPYC)."]}}